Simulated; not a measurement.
{"formula": "Sr5Cr3O12F", "space_group": "P2_1", "property": "infrared spectrum", "method": {"name": "r²SCAN+U (U = 1 eV on Cr), from the harmonic vibrations at Γ and the Born charges, with those charges from Berry phases, and with the electronic permittivity in HSE06", "program": "dft", "known_error": "In our tests of r²SCAN on 200 measured infrared and Raman lines of 41 crystals, half of the frequencies were within 1.6% and nine in ten within 7%, soft ones worst, but no intensity was compared with a measurement; none of those tests was on a magnet."}, "notes": ["In our tests HSE06's electronic permittivity was 5% below the measured one in MnO, and 7 to 25% below PBEsol+U's in four oxides.", "By symmetry, the optical modes are 62A + 61B, seen in both Raman and infrared spectra.", "Only a few kinds of bond are examined in naming a mode's motion, so it may also stretch others.", "The lines are at their harmonic, transverse frequencies. Stability away from Γ wasn't calculated. Intensities are areas, averaged over directions and for a mole of the formula as it's written. A relative one has the largest as 100. Brackets give the direction of the field that is absorbed. Only the main shares of the kinetic energy are given.", "The remaining notes are on the crystal's structure and ground state.", "r²SCAN+U can choose the wrong magnetic order, or give one to a crystal that really has none.", "With a U, an order of the d orbitals can distort a crystal far more than it really does."], "caution": "Some of these results are doubtful; see the notes after them.", "structure": {"cell": {"a": 9.952, "b": 7.437, "c": 9.953, "beta": 119.99}, "sites": [["Sr", "2a", 0.0095, 0, 0.2598], ["Sr", "2a", 0.2407, 0.9968, 0.75], ["Sr", "2a", 0.2496, 0.4976, 0.5096], ["Sr", "2a", 0.3331, 0.749, 0.1686], ["Sr", "2a", 0.3337, 0.249, 0.1654], ["Cr", "2a", 0.0304, 0.5003, 0.1309], ["Cr", "2a", 0.3689, 0.4964, 0.8992], ["Cr", "2a", 0.3996, 0.9969, 0.5305], ["O", "2a", 0.0891, 0.3171, 0.2475], ["O", "2a", 0.0942, 0.6829, 0.2478], ["O", "2a", 0.1282, 0.5014, 0.0312], ["O", "2a", 0.1662, 0.9958, 0.9793], ["O", "2a", 0.2507, 0.6781, 0.8367], ["O", "2a", 0.2535, 0.3128, 0.8497], ["O", "2a", 0.3131, 0.0011, 0.3339], ["O", "2a", 0.34, 0.1792, 0.5887], ["O", "2a", 0.3483, 0.8134, 0.5947], ["O", "2a", 0.403, 0.4975, 0.3722], ["O", "2a", 0.4685, 0.5004, 0.0966], ["O", "2a", 0.4796, 0.4977, 0.8133], ["F", "2a", 0.0004, 0.9926, 0.5002]], "relaxed_in": "r²SCAN+U (U = 1 eV on Cr)", "starting_structure": "a calculated one from the Materials Project"}, "values": {"infrared_active_lines": 123, "strongest_line_cm-1": 771, "its_intensity_km_per_mol": 2606, "total_intensity_km_per_mol": 12669, "highest_polar_longitudinal_frequency_cm-1": 909, "lines": [{"frequency_cm-1": 24, "symmetry": "B (⊥ b)", "relative_intensity": 0, "raman_active": true, "kinetic_energy": "Sr 46%, O 45%"}, {"frequency_cm-1": 32, "symmetry": "B (⊥ b)", "relative_intensity": 0, "raman_active": true, "kinetic_energy": "Sr 47%, O 44%"}, {"frequency_cm-1": 59, "symmetry": "B (⊥ b)", "relative_intensity": 0, "raman_active": true, "kinetic_energy": "O 47%, Sr 37%"}, {"frequency_cm-1": 61, "symmetry": "A (∥ b)", "relative_intensity": 1, "raman_active": true, "kinetic_energy": "O 42%, F 29%, Sr 26%"}, {"frequency_cm-1": 65, "symmetry": "A (∥ b)", "relative_intensity": 0, "raman_active": true, "kinetic_energy": "Sr 61%, O 28%"}, {"frequency_cm-1": 71, "symmetry": "B (⊥ b)", "relative_intensity": 1, "raman_active": true, "kinetic_energy": "Sr 61%, O 25%"}, {"frequency_cm-1": 72, "symmetry": "A (∥ b)", "relative_intensity": 0, "raman_active": true, "kinetic_energy": "Sr 55%, O 22%, F 21%"}, {"frequency_cm-1": 73, "symmetry": "B (⊥ b)", "relative_intensity": 0, "raman_active": true, "kinetic_energy": "Sr 55%, O 29%"}, {"frequency_cm-1": 80, "symmetry": "A (∥ b)", "relative_intensity": 0, "raman_active": true, "kinetic_energy": "Sr 73%, O 26%"}, {"frequency_cm-1": 83, "symmetry": "A (∥ b)", "relative_intensity": 0, "raman_active": true, "kinetic_energy": "Sr 73%, O 22%"}, {"frequency_cm-1": 87, "symmetry": "B (⊥ b)", "relative_intensity": 0, "raman_active": true, "kinetic_energy": "Sr 73%, O 17%"}, {"frequency_cm-1": 87, "symmetry": "B (⊥ b)", "relative_intensity": 0, "raman_active": true, "kinetic_energy": "Sr 73%, O 16%"}, {"frequency_cm-1": 88, "symmetry": "A (∥ b)", "relative_intensity": 0, "raman_active": true, "kinetic_energy": "Sr 69%, Cr 16%"}, {"frequency_cm-1": 89, "symmetry": "A (∥ b)", "relative_intensity": 0, "raman_active": true, "kinetic_energy": "Sr 70%"}, {"frequency_cm-1": 98, "symmetry": "A (∥ b)", "relative_intensity": 0, "raman_active": true, "kinetic_energy": "Sr 64%, O 18%, Cr 18%"}, {"frequency_cm-1": 100, "symmetry": "A (∥ b)", "relative_intensity": 0, "raman_active": true, "kinetic_energy": "Sr 65%, Cr 18%, O 17%"}, {"frequency_cm-1": 103, "symmetry": "A (∥ b)", "relative_intensity": 0, "raman_active": true, "kinetic_energy": "Sr 64%, Cr 18%, O 17%"}, {"frequency_cm-1": 111, "symmetry": "B (⊥ b)", "relative_intensity": 0, "raman_active": true, "kinetic_energy": "Sr 69%, O 17%"}, {"frequency_cm-1": 113, "symmetry": "B (⊥ b)", "relative_intensity": 0, "raman_active": true, "kinetic_energy": "Sr 65%, O 20%"}, {"frequency_cm-1": 116, "symmetry": "A (∥ b)", "relative_intensity": 0, "raman_active": true, "kinetic_energy": "F 43%, O 42%"}, {"frequency_cm-1": 119, "symmetry": "A (∥ b)", "relative_intensity": 1, "raman_active": true, "kinetic_energy": "Sr 80%, O 18%"}, {"frequency_cm-1": 123, "symmetry": "B (⊥ b)", "relative_intensity": 0, "raman_active": true, "kinetic_energy": "Sr 46%, F 37%"}, {"frequency_cm-1": 128, "symmetry": "A (∥ b)", "relative_intensity": 0, "raman_active": true, "kinetic_energy": "O 41%, Sr 38%, Cr 20%"}, {"frequency_cm-1": 130, "symmetry": "A (∥ b)", "relative_intensity": 0, "raman_active": true, "kinetic_energy": "O 44%, Sr 34%, Cr 20%", "motion": "shifts CrO₄ groups"}, {"frequency_cm-1": 132, "symmetry": "A (∥ b)", "relative_intensity": 0, "raman_active": true, "kinetic_energy": "Sr 50%, O 32%, Cr 17%"}, {"frequency_cm-1": 134, "symmetry": "B (⊥ b)", "relative_intensity": 0, "raman_active": true, "kinetic_energy": "Sr 40%, O 37%, Cr 23%"}, {"frequency_cm-1": 137, "symmetry": "B (⊥ b)", "relative_intensity": 0, "raman_active": true, "kinetic_energy": "O 54%, Sr 43%"}, {"frequency_cm-1": 138, "symmetry": "B (⊥ b)", "relative_intensity": 0, "raman_active": true, "kinetic_energy": "Sr 52%, O 41%"}, {"frequency_cm-1": 140, "symmetry": "B (⊥ b)", "relative_intensity": 2, "raman_active": true, "kinetic_energy": "Sr 81%"}, {"frequency_cm-1": 141, "symmetry": "B (⊥ b)", "relative_intensity": 2, "raman_active": true, "kinetic_energy": "Sr 82%"}, {"frequency_cm-1": 147, "symmetry": "B (⊥ b)", "relative_intensity": 0, "raman_active": true, "kinetic_energy": "Sr 56%, O 33%"}, {"frequency_cm-1": 149, "symmetry": "B (⊥ b)", "relative_intensity": 20, "raman_active": true, "kinetic_energy": "Sr 50%, O 32%, Cr 17%"}, {"frequency_cm-1": 150, "symmetry": "B (⊥ b)", "relative_intensity": 19, "raman_active": true, "kinetic_energy": "Sr 47%, O 36%, Cr 17%"}, {"frequency_cm-1": 153, "symmetry": "A (∥ b)", "relative_intensity": 0, "raman_active": true, "kinetic_energy": "Sr 65%, O 18%, Cr 16%"}, {"frequency_cm-1": 154, "symmetry": "A (∥ b)", "relative_intensity": 0, "raman_active": true, "kinetic_energy": "Sr 62%, O 19%, Cr 17%"}, {"frequency_cm-1": 158, "symmetry": "A (∥ b)", "relative_intensity": 0, "raman_active": true, "kinetic_energy": "O 46%, Sr 36%, Cr 18%"}, {"frequency_cm-1": 159, "symmetry": "A (∥ b)", "relative_intensity": 0, "raman_active": true, "kinetic_energy": "O 51%, Sr 31%, Cr 18%"}, {"frequency_cm-1": 161, "symmetry": "A (∥ b)", "relative_intensity": 0, "raman_active": true, "kinetic_energy": "O 56%, Cr 23%, Sr 21%"}, {"frequency_cm-1": 165, "symmetry": "A (∥ b)", "relative_intensity": 0, "raman_active": true, "kinetic_energy": "Sr 88%"}, {"frequency_cm-1": 170, "symmetry": "B (⊥ b)", "relative_intensity": 0, "raman_active": true, "kinetic_energy": "O 51%, Sr 27%, Cr 21%"}, {"frequency_cm-1": 170, "symmetry": "B (⊥ b)", "relative_intensity": 0, "raman_active": true, "kinetic_energy": "O 47%, Sr 29%, Cr 24%"}, {"frequency_cm-1": 175, "symmetry": "B (⊥ b)", "relative_intensity": 0, "raman_active": true, "kinetic_energy": "O 38%, F 25%, Sr 20%"}, {"frequency_cm-1": 176, "symmetry": "B (⊥ b)", "relative_intensity": 0, "raman_active": true, "kinetic_energy": "O 60%, Sr 30%"}, {"frequency_cm-1": 178, "symmetry": "A (∥ b)", "relative_intensity": 0, "raman_active": true, "kinetic_energy": "O 54%, Cr 25%, Sr 21%"}, {"frequency_cm-1": 180, "symmetry": "A (∥ b)", "relative_intensity": 0, "raman_active": true, "kinetic_energy": "O 60%, Cr 21%, Sr 19%"}, {"frequency_cm-1": 180, "symmetry": "A (∥ b)", "relative_intensity": 0, "raman_active": true, "kinetic_energy": "O 45%, Sr 32%, Cr 23%"}, {"frequency_cm-1": 182, "symmetry": "A (∥ b)", "relative_intensity": 0, "raman_active": true, "kinetic_energy": "O 50%, Sr 29%, Cr 20%"}, {"frequency_cm-1": 183, "symmetry": "B (⊥ b)", "relative_intensity": 5, "raman_active": true, "kinetic_energy": "O 45%, Cr 31%, Sr 24%", "motion": "shifts CrO₄ groups"}, {"frequency_cm-1": 184, "symmetry": "B (⊥ b)", "relative_intensity": 6, "raman_active": true, "kinetic_energy": "O 44%, Cr 31%, Sr 24%", "motion": "shifts CrO₄ groups"}, {"frequency_cm-1": 190, "symmetry": "A (∥ b)", "relative_intensity": 20, "raman_active": true, "kinetic_energy": "Sr 43%, O 32%, Cr 26%"}, {"frequency_cm-1": 190, "symmetry": "B (⊥ b)", "relative_intensity": 0, "raman_active": true, "kinetic_energy": "O 41%, Cr 37%, Sr 21%", "motion": "shifts CrO₄ groups"}, {"frequency_cm-1": 193, "symmetry": "B (⊥ b)", "relative_intensity": 0, "raman_active": true, "kinetic_energy": "O 37%, Cr 26%, Sr 25%"}, {"frequency_cm-1": 194, "symmetry": "A (∥ b)", "relative_intensity": 0, "raman_active": true, "kinetic_energy": "Sr 53%, O 35%"}, {"frequency_cm-1": 199, "symmetry": "A (∥ b)", "relative_intensity": 0, "raman_active": true, "kinetic_energy": "O 72%"}, {"frequency_cm-1": 200, "symmetry": "A (∥ b)", "relative_intensity": 0, "raman_active": true, "kinetic_energy": "O 73%"}, {"frequency_cm-1": 202, "symmetry": "B (⊥ b)", "relative_intensity": 0, "raman_active": true, "kinetic_energy": "Sr 68%, O 29%"}, {"frequency_cm-1": 205, "symmetry": "A (∥ b)", "relative_intensity": 0, "raman_active": true, "kinetic_energy": "O 86%", "motion": "turns CrO₄ groups"}, {"frequency_cm-1": 216, "symmetry": "B (⊥ b)", "relative_intensity": 1, "raman_active": true, "kinetic_energy": "O 78%, Sr 17%", "motion": "turns CrO₄ groups"}, {"frequency_cm-1": 218, "symmetry": "B (⊥ b)", "relative_intensity": 1, "raman_active": true, "kinetic_energy": "O 76%, Sr 17%", "motion": "turns CrO₄ groups"}, {"frequency_cm-1": 233, "symmetry": "B (⊥ b)", "relative_intensity": 0, "raman_active": true, "kinetic_energy": "O 84%", "motion": "turns CrO₄ groups"}, {"frequency_cm-1": 234, "symmetry": "A (∥ b)", "relative_intensity": 0, "raman_active": true, "kinetic_energy": "O 86%", "motion": "turns CrO₄ groups"}, {"frequency_cm-1": 234, "symmetry": "A (∥ b)", "relative_intensity": 0, "raman_active": true, "kinetic_energy": "O 86%", "motion": "turns CrO₄ groups"}, {"frequency_cm-1": 242, "symmetry": "B (⊥ b)", "relative_intensity": 0, "raman_active": true, "kinetic_energy": "O 84%", "motion": "turns CrO₄ groups"}, {"frequency_cm-1": 243, "symmetry": "B (⊥ b)", "relative_intensity": 0, "raman_active": true, "kinetic_energy": "O 84%", "motion": "turns CrO₄ groups"}, {"frequency_cm-1": 243, "symmetry": "A (∥ b)", "relative_intensity": 2, "raman_active": true, "kinetic_energy": "O 91%", "motion": "turns CrO₄ groups"}, {"frequency_cm-1": 266, "symmetry": "A (∥ b)", "relative_intensity": 0, "raman_active": true, "kinetic_energy": "O 89%", "motion": "bends CrO₄ groups"}, {"frequency_cm-1": 271, "symmetry": "B (⊥ b)", "relative_intensity": 8, "raman_active": true, "kinetic_energy": "O 50%, F 39%"}, {"frequency_cm-1": 271, "symmetry": "A (∥ b)", "relative_intensity": 1, "raman_active": true, "kinetic_energy": "O 79%", "motion": "bends CrO₄ groups"}, {"frequency_cm-1": 273, "symmetry": "B (⊥ b)", "relative_intensity": 9, "raman_active": true, "kinetic_energy": "F 45%, O 44%"}, {"frequency_cm-1": 276, "symmetry": "A (∥ b)", "relative_intensity": 0, "raman_active": true, "kinetic_energy": "F 78%"}, {"frequency_cm-1": 277, "symmetry": "A (∥ b)", "relative_intensity": 0, "raman_active": true, "kinetic_energy": "F 69%, O 20%"}, {"frequency_cm-1": 285, "symmetry": "A (∥ b)", "relative_intensity": 2, "raman_active": true, "kinetic_energy": "O 88%", "motion": "bends CrO₄ groups"}, {"frequency_cm-1": 285, "symmetry": "B (⊥ b)", "relative_intensity": 4, "raman_active": true, "kinetic_energy": "O 51%, F 40%"}, {"frequency_cm-1": 286, "symmetry": "B (⊥ b)", "relative_intensity": 3, "raman_active": true, "kinetic_energy": "O 56%, F 35%"}, {"frequency_cm-1": 295, "symmetry": "B (⊥ b)", "relative_intensity": 0, "raman_active": true, "kinetic_energy": "O 93%", "motion": "bends CrO₄ groups"}, {"frequency_cm-1": 338, "symmetry": "B (⊥ b)", "relative_intensity": 3, "raman_active": true, "kinetic_energy": "O 70%, Cr 19%", "motion": "bends CrO₄ groups"}, {"frequency_cm-1": 339, "symmetry": "B (⊥ b)", "relative_intensity": 4, "raman_active": true, "kinetic_energy": "O 70%, Cr 19%", "motion": "bends CrO₄ groups"}, {"frequency_cm-1": 341, "symmetry": "A (∥ b)", "relative_intensity": 0, "raman_active": true, "kinetic_energy": "O 82%, Cr 16%", "motion": "bends CrO₄ groups"}, {"frequency_cm-1": 342, "symmetry": "A (∥ b)", "relative_intensity": 2, "raman_active": true, "kinetic_energy": "O 76%, Cr 21%", "motion": "bends CrO₄ groups"}, {"frequency_cm-1": 343, "symmetry": "A (∥ b)", "relative_intensity": 6, "raman_active": true, "kinetic_energy": "O 75%, Cr 22%", "motion": "bends CrO₄ groups"}, {"frequency_cm-1": 349, "symmetry": "B (⊥ b)", "relative_intensity": 0, "raman_active": true, "kinetic_energy": "O 78%, Cr 20%", "motion": "bends CrO₄ groups"}, {"frequency_cm-1": 353, "symmetry": "A (∥ b)", "relative_intensity": 0, "raman_active": true, "kinetic_energy": "O 95%", "motion": "bends CrO₄ groups"}, {"frequency_cm-1": 358, "symmetry": "B (⊥ b)", "relative_intensity": 2, "raman_active": true, "kinetic_energy": "O 92%", "motion": "bends CrO₄ groups"}, {"frequency_cm-1": 358, "symmetry": "A (∥ b)", "relative_intensity": 0, "raman_active": true, "kinetic_energy": "O 90%", "motion": "bends CrO₄ groups"}, {"frequency_cm-1": 359, "symmetry": "B (⊥ b)", "relative_intensity": 3, "raman_active": true, "kinetic_energy": "O 91%", "motion": "bends CrO₄ groups"}, {"frequency_cm-1": 361, "symmetry": "A (∥ b)", "relative_intensity": 0, "raman_active": true, "kinetic_energy": "O 79%, Cr 21%", "motion": "bends CrO₄ groups"}, {"frequency_cm-1": 368, "symmetry": "B (⊥ b)", "relative_intensity": 2, "raman_active": true, "kinetic_energy": "O 89%", "motion": "bends CrO₄ groups"}, {"frequency_cm-1": 369, "symmetry": "A (∥ b)", "relative_intensity": 0, "raman_active": true, "kinetic_energy": "O 77%, Cr 18%", "motion": "bends CrO₄ groups"}, {"frequency_cm-1": 370, "symmetry": "B (⊥ b)", "relative_intensity": 1, "raman_active": true, "kinetic_energy": "O 79%, Cr 20%", "motion": "bends CrO₄ groups"}, {"frequency_cm-1": 371, "symmetry": "A (∥ b)", "relative_intensity": 0, "raman_active": true, "kinetic_energy": "O 79%, Cr 17%", "motion": "bends CrO₄ groups"}, {"frequency_cm-1": 375, "symmetry": "B (⊥ b)", "relative_intensity": 5, "raman_active": true, "kinetic_energy": "O 80%, Cr 19%", "motion": "bends CrO₄ groups"}, {"frequency_cm-1": 384, "symmetry": "B (⊥ b)", "relative_intensity": 0, "raman_active": true, "kinetic_energy": "O 92%", "motion": "bends CrO₄ groups"}, {"frequency_cm-1": 387, "symmetry": "A (∥ b)", "relative_intensity": 2, "raman_active": true, "kinetic_energy": "O 97%", "motion": "bends CrO₄ groups"}, {"frequency_cm-1": 401, "symmetry": "B (⊥ b)", "relative_intensity": 1, "raman_active": true, "kinetic_energy": "O 82%, Cr 17%", "motion": "bends CrO₄ groups"}, {"frequency_cm-1": 401, "symmetry": "B (⊥ b)", "relative_intensity": 0, "raman_active": true, "kinetic_energy": "O 85%", "motion": "bends CrO₄ groups"}, {"frequency_cm-1": 409, "symmetry": "A (∥ b)", "relative_intensity": 0, "raman_active": true, "kinetic_energy": "O 82%, Cr 16%", "motion": "bends CrO₄ groups"}, {"frequency_cm-1": 409, "symmetry": "A (∥ b)", "relative_intensity": 0, "raman_active": true, "kinetic_energy": "O 82%, Cr 16%", "motion": "bends CrO₄ groups"}, {"frequency_cm-1": 410, "symmetry": "A (∥ b)", "relative_intensity": 0, "raman_active": true, "kinetic_energy": "O 83%", "motion": "bends CrO₄ groups"}, {"frequency_cm-1": 410, "symmetry": "B (⊥ b)", "relative_intensity": 0, "raman_active": true, "kinetic_energy": "O 87%", "motion": "bends CrO₄ groups"}, {"frequency_cm-1": 767, "symmetry": "B (⊥ b)", "relative_intensity": 93, "raman_active": true, "kinetic_energy": "O 72%, Cr 28%", "motion": "stretches Cr–O antisymmetrically"}, {"frequency_cm-1": 771, "symmetry": "B (⊥ b)", "relative_intensity": 100, "raman_active": true, "kinetic_energy": "O 72%, Cr 28%", "motion": "stretches Cr–O antisymmetrically"}, {"frequency_cm-1": 772, "symmetry": "A (∥ b)", "relative_intensity": 4, "raman_active": true, "kinetic_energy": "O 75%, Cr 25%", "motion": "stretches Cr–O antisymmetrically"}, {"frequency_cm-1": 772, "symmetry": "A (∥ b)", "relative_intensity": 2, "raman_active": true, "kinetic_energy": "O 75%, Cr 25%", "motion": "stretches Cr–O antisymmetrically"}, {"frequency_cm-1": 776, "symmetry": "B (⊥ b)", "relative_intensity": 2, "raman_active": true, "kinetic_energy": "O 76%, Cr 24%", "motion": "stretches Cr–O antisymmetrically"}, {"frequency_cm-1": 782, "symmetry": "A (∥ b)", "relative_intensity": 40, "raman_active": true, "kinetic_energy": "O 73%, Cr 27%", "motion": "stretches Cr–O antisymmetrically"}, {"frequency_cm-1": 785, "symmetry": "A (∥ b)", "relative_intensity": 8, "raman_active": true, "kinetic_energy": "O 75%, Cr 25%", "motion": "stretches Cr–O antisymmetrically"}, {"frequency_cm-1": 790, "symmetry": "A (∥ b)", "relative_intensity": 0, "raman_active": true, "kinetic_energy": "O 72%, Cr 28%", "motion": "stretches Cr–O antisymmetrically"}, {"frequency_cm-1": 808, "symmetry": "A (∥ b)", "relative_intensity": 4, "raman_active": true, "kinetic_energy": "O 73%, Cr 27%", "motion": "stretches Cr–O antisymmetrically"}, {"frequency_cm-1": 813, "symmetry": "B (⊥ b)", "relative_intensity": 8, "raman_active": true, "kinetic_energy": "O 75%, Cr 25%", "motion": "stretches Cr–O antisymmetrically"}, {"frequency_cm-1": 818, "symmetry": "B (⊥ b)", "relative_intensity": 2, "raman_active": true, "kinetic_energy": "O 73%, Cr 26%", "motion": "stretches Cr–O antisymmetrically"}, {"frequency_cm-1": 826, "symmetry": "B (⊥ b)", "relative_intensity": 2, "raman_active": true, "kinetic_energy": "O 74%, Cr 26%", "motion": "stretches Cr–O antisymmetrically"}, {"frequency_cm-1": 838, "symmetry": "B (⊥ b)", "relative_intensity": 0, "raman_active": true, "kinetic_energy": "O 97%", "motion": "stretches Cr–O"}, {"frequency_cm-1": 838, "symmetry": "A (∥ b)", "relative_intensity": 5, "raman_active": true, "kinetic_energy": "O 97%", "motion": "stretches Cr–O symmetrically"}, {"frequency_cm-1": 839, "symmetry": "A (∥ b)", "relative_intensity": 1, "raman_active": true, "kinetic_energy": "O 97%", "motion": "stretches Cr–O symmetrically"}, {"frequency_cm-1": 840, "symmetry": "B (⊥ b)", "relative_intensity": 4, "raman_active": true, "kinetic_energy": "O 95%", "motion": "stretches Cr–O"}, {"frequency_cm-1": 843, "symmetry": "B (⊥ b)", "relative_intensity": 3, "raman_active": true, "kinetic_energy": "O 96%", "motion": "stretches Cr–O"}, {"frequency_cm-1": 852, "symmetry": "A (∥ b)", "relative_intensity": 0, "raman_active": true, "kinetic_energy": "O 97%", "motion": "stretches Cr–O symmetrically"}, {"frequency_cm-1": 854, "symmetry": "A (∥ b)", "relative_intensity": 37, "raman_active": true, "kinetic_energy": "O 67%, Cr 33%", "motion": "stretches Cr–O antisymmetrically"}, {"frequency_cm-1": 863, "symmetry": "A (∥ b)", "relative_intensity": 0, "raman_active": true, "kinetic_energy": "O 67%, Cr 33%", "motion": "stretches Cr–O antisymmetrically"}, {"frequency_cm-1": 867, "symmetry": "B (⊥ b)", "relative_intensity": 10, "raman_active": true, "kinetic_energy": "O 67%, Cr 33%", "motion": "stretches Cr–O antisymmetrically"}, {"frequency_cm-1": 870, "symmetry": "A (∥ b)", "relative_intensity": 1, "raman_active": true, "kinetic_energy": "O 67%, Cr 33%", "motion": "stretches Cr–O antisymmetrically"}, {"frequency_cm-1": 875, "symmetry": "B (⊥ b)", "relative_intensity": 7, "raman_active": true, "kinetic_energy": "O 67%, Cr 33%", "motion": "stretches Cr–O antisymmetrically"}, {"frequency_cm-1": 903, "symmetry": "B (⊥ b)", "relative_intensity": 0, "raman_active": true, "kinetic_energy": "O 67%, Cr 33%", "motion": "stretches Cr–O antisymmetrically"}]}, "ground_state": {"method": "r²SCAN+U", "program": "dft", "energy_above_hull_meV_per_atom": 0, "magnetic_order": "ferromagnetic", "kind_of_order_is_decided_in_this_method": false}, "notes_on_the_results": {"notes": ["The second strongest line, at 767 cm⁻¹, is 93% as strong as the strongest, so a small error could make them change places.", "The Born charges, as means over directions and each element's atoms, are 2.62 for Sr, 3.36 for Cr, −1.82 for O and −1.37 for F. A line's dipole needn't follow from the mean Born charges, since their principal values run from 2.60 to 4.14 for Cr, from −3.69 to −0.90 for O and from −1.71 to −0.70 for F.", "The polar mode at 24 cm⁻¹ is so soft that it would need more k-points than we allow.", "The lowest vibration at Γ, at 24 cm⁻¹, is too near zero to tell whether the crystal would distort.", "The remaining notes are on the crystal's structure and ground state.", "The crystal's structure is within 0.1 Å of space group P6_3.", "The crystal's relaxation began in space group P6_3/m with 42 atoms in the primitive cell, and didn't keep that symmetry.", "The magnetic order is undecided, since the lowest states are too close to rank with confidence.", "The gap depends on the order: in r²SCAN+U and on the same k-points, another state, with opposed spins and no net moment, has a gap that is 0.07 eV wider.", "In our tests on oxides of tetravalent or pentavalent Cr, so narrow a gap in r²SCAN with a U was typically a quarter of HSE06's. So it may be several times too narrow, though the only one that we could set against measurement was too wide."]}, "run_times": {"this_property": ["r²SCAN+U finite-difference Γ-point phonons with their ground state (42 atoms, 72 k-points, spin-polarised): 3.7 h on 16 vCPUs (AMD EPYC).", "r²SCAN+U single point with Berry-phase polarisation, 127 runs (42 atoms, 80 k-points, spin-polarised): 8.8 to 16 min each on 16 vCPUs (AMD EPYC), summing to 25 h.", "HSE06 single point (42 atoms, 16 k-points, spin-polarised): 95 min on 16 vCPUs (AMD EPYC).", "HSE06 DFPT permittivity and Born charges with their ground state (42 atoms, 16 k-points, spin-polarised): 5.0 h on 32 vCPUs (AMD EPYC).", "Together these used 644 vCPU-hours."]}}